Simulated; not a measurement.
{"formula": "ZnSiAsP", "space_group": "I2_12_12_1", "property": "large polarons", "method": {"name": "r²SCAN, by Fröhlich's model and Feynman's solution of it, from the band masses, the Born charges and the vibrations at Γ", "program": "dft", "known_error": "In our tests on six simple semiconductors and halides, the electrons' coupling lay within 20% of the value that follows from measurements in five (listed by Devreese, arXiv:cond-mat/0004497) and was half of it in CuCl (whose measured phonon we took from memory), and holes, edges of d or f bands and compounds of Pb, Bi or Po weren't tested."}, "notes": ["Spin–orbit coupling is left out. Where an edge is made of the levels of As, other than s levels, it can change that carrier's mass severalfold, and the other values change with the mass.", "Masses are in electron masses, at the polar phonons' energy from each band edge, and α is the Fröhlich coupling. The model leaves out short-range forces, which can trap a carrier whatever its α.", "Here k is in the reciprocal vectors of the cell that is given.", "The remaining notes are on the crystal's structure and ground state.", "The gap in r²SCAN is typically 20 to 30% too narrow, by our tests."], "caution": "Some of these results are doubtful; see the notes after them.", "values": {"electron_frohlich_coupling": 0.156, "electron_polaron_binding_meV": 6.8, "electron_polaron_mass_m_e": 0.4, "hole_frohlich_coupling": 0.16, "hole_polaron_binding_meV": 7.0, "hole_polaron_mass_m_e": 0.41, "mean_longitudinal_polar_phonon_meV": 44}, "structure": {"cell": {"a": 5.471, "b": 5.509, "c": 10.694}, "sites": [["Zn", "4c", 0, 0.25, 0.1175], ["Si", "4c", 0, 0.25, 0.6213], ["As", "4a", 0.26, 0, 0.25], ["P", "4b", 0.25, 0.5197, 0]], "relaxed_in": "r²SCAN", "starting_structure": "a calculated one from the Materials Project"}, "ground_state": {"method": "r²SCAN", "program": "dft", "energy_above_hull_meV_per_atom": 8, "magnetic_order": "none"}, "notes_on_the_results": {"notes": ["ε∞ is 10.18 and ε₀ is 11.9, and 1/ε∞ − 1/ε₀, as a mean over directions, is 0.0141. The longitudinal polar modes that screen most lie between 27 and 59 meV.", "Electrons, at a point near k = (0.11, 0, 1): the conductivity mass is 0.39, and α uses ⟨√m⟩² = 0.38. Summed over the polar modes, α is 0.16, and with a mean phonon of 44 meV the length √(ħ/2mω) is 15.2 Å. The polaron is bound by 6.8 meV, and its mass is 0.40. Another valley at Γ, 0.07 eV further from the gap, is left out.", "Holes, at Γ: the conductivity mass is 0.39, and α uses ⟨√m⟩² = 0.40. Summed over the polar modes, α is 0.16, and with a mean phonon of 43 meV the length √(ħ/2mω) is 14.9 Å. The polaron is bound by 7.0 meV, and its mass is 0.41. By direction and band, the masses run from about 0.14 to 0.96 or more, so one mass stands for them only roughly.", "Each band within 0.12 eV of an edge is calculated out to 0.4 Å⁻¹ from it, and interpolated smoothly between the calculated directions. The conductivity mass is from the carriers' mean squared speed in those bands, by Boltzmann's weights. Their kT is set to two fifths of the phonons' energy, so that a parabolic band's current would be carried at that energy.", "For the coupling and the range of masses, a band is taken as a parabola in each direction, which understates α and the polaron's mass where it flattens further out. Where it doesn't reach the phonons' energy, the parabola is fitted where it comes nearest to that, and is rough. In the coupling, a split-off band counts by its Boltzmann factor at 300 K, or is left out if it's over 0.04 eV away and flat in some direction. A polaron's mass is the conductivity mass times the factor that Feynman's whole solution gives for the ellipsoid that best fits its band.", "With so narrow a calculated gap, ε∞ and a light band's mass can be far off, and the polarons' values with them."]}, "run_times": {"this_property": ["r²SCAN DFPT Γ-point phonons, permittivity and Born charges with their ground state (8 atoms, 128 k-points, 432-point k-mesh for the density and further k-points of its own for the field's response): 43 s on 16 vCPUs (AMD EPYC).", "r²SCAN single point with band energies, 7 runs (8 atoms, 72 k-points): from 5 s (bands at 1 k-point) to 86 s (bands at 169 k-points) on 4 vCPUs, summing to 2.5 min.", "Together these used 21 vCPU-minutes."]}}